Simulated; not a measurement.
{"formula": "Bi2MnTe4", "space_group": "R-3m", "property": "the elastic constants, and the bulk, shear and Young's moduli", "method": {"name": "small strains, starting from the crystal as relaxed in r²SCAN+rVV10", "program": "our DFT code", "run_in": "r²SCAN+rVV10", "as_run": ["Our DFT code strained the relaxed crystal, in r²SCAN+rVV10."], "by_quantity": ["bulk modulus: r²SCAN+rVV10, Hill's mean"], "in_general": "The cell is strained slightly along each independent direction, its atoms are relaxed, and the elastic constants are read from the stresses, in the ground state's own method and magnetic order. The moduli are Hill's means for a dense polycrystal at 0 K. They say how a perfect crystal gives at first, and nothing of when it yields or breaks. Our DFT code, VASP or ABINIT gives the forces and stresses, and our own scripts fit the constants to them. Outside our DFT code they also relax the atoms, and they correct VASP's stress for its cutoff."}, "notes": ["Our DFT code strained the relaxed crystal, in r²SCAN+rVV10."], "structure": {"cell": {"a": 4.311, "c": 41.716}, "sites": [["Bi", "6c", 0, 0, 0.4217], ["Mn", "3a", 0, 0, 0], ["Te", "6c", 0, 0, 0.1299], ["Te", "6c", 0, 0, 0.2963]], "relaxed_in": "r²SCAN+rVV10", "starting_structure": "a measured one from the Crystallography Open Database"}, "values": {"bulk_modulus_in_GPa": 32, "shear_modulus_in_GPa": 19, "Young's_modulus_in_GPa": 47}, "notes_on_the_results": {"notes": ["Elastic constants in GPa (atoms relaxed under strains of about 1%, x along a and y in the plane of a and b): C₁₁ = 71.1, C₁₂ = 23.5, C₁₃ = 19.7, C₃₃ = 37.8, C₄₄ = 18.4, C₁₄ = 6.6.", "A polycrystal, by Hill's mean: bulk modulus 32.3 GPa, shear modulus 18.7 GPa, Young's modulus 47.0 GPa, Poisson's ratio 0.26."]}, "run_times": {"this_calculation": ["Our DFT code, r²SCAN+rVV10 relaxation in a fixed cell for the elastic constants, 5 runs (14 atoms, 169 k-points, spin-polarised): from 2.0 min (3 steps) to 5.2 min (5 steps) on 16 vCPUs, summing to 17 min.", "Our DFT code, r²SCAN+rVV10 single point for the elastic constants (14 atoms, 169 k-points, spin-polarised): 21 s on 16 vCPUs (AMD EPYC).", "Together these used 4.7 vCPU-hours."]}}